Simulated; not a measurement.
{"formula": "Ra2MgP2", "space_group": "Cmc2_1", "property": "relaxed structure and formation energy", "method": {"name": "r²SCAN+rVV10", "program": "dft", "known_error": "On compounds with a large volume per atom in our tests, it missed measured formation enthalpies by 0.06 eV per atom and volumes by 1.7% on average."}, "notes": ["A learned potential took the relaxation's first steps, and DFT finished it. No distortion of lower symmetry was looked for, except any that an order of spins or orbitals brings, so the crystal may be unstable against one.", "The values with spin–orbit coupling rest on a further run, with no atom moved. All the others leave it out.", "The hull is built from a list of measured and predicted phases of these elements, in the same method. Most of those were relaxed by a learned potential and then loosely by DFT, which in a few left the potential's cell as it was.", "A label such as Ra1 counts that element's sites, in the structure's order.", "The formation energy is relative to bcc Ra, hcp Mg and black P (measured enthalpies usually start from red P or else from white P, which lies higher).", "Our list of phases has no other structure of this formula, so none was compared.", "Nearly all the compounds of Ra from which the hull is built are copies of like elements' compounds, so a missing competing phase is likelier than usual.", "Radium has no stable isotope, so this crystal is radioactive.", "The gap in r²SCAN+rVV10 is typically 20 to 30% too narrow, by our tests."], "structure": {"cell": {"a": 4.544, "b": 17.261, "c": 8.276}, "sites": [["Ra", "4a", 0, 0.046, 0], ["Ra", "4a", 0, 0.2036, 0.3277], ["Mg", "4a", 0, 0.4081, 0.1381], ["P", "4a", 0, 0.1648, 0.7036], ["P", "4a", 0, 0.4464, 0.8093]], "relaxed_in": "r²SCAN+rVV10", "before_relaxation": {"source": "a guess, made by putting other elements into another crystal's structure, with its cell estimated from like compounds, by learned potentials and a fit to DFT's volumes", "space_group": "Cmc2_1", "cell": {"a": 4.627, "b": 17.484, "c": 8.414}, "sites": [["Ra", "4a", 0, 0.0497, 0], ["Ra", "4a", 0, 0.2084, 0.3295], ["Mg", "4a", 0, 0.4107, 0.135], ["P", "4a", 0, 0.16, 0.6961], ["P", "4a", 0, 0.4489, 0.8159]]}}, "values": {"formation_energy_eV_per_atom": -1.061, "energy_above_hull_meV_per_atom": 17, "cohesive_energy_eV_per_atom": 3.51, "band_gap_eV": 1.13, "gap_is_direct": true, "least_direct_gap_eV": 1.13, "density_g_per_cm3": 5.51, "volume_Å3_per_atom": 32.46, "magnetic_order": "none", "formation_energy_with_spin_orbit_eV_per_atom": -1.065, "band_gap_with_spin_orbit_eV": 1.11, "least_direct_gap_with_spin_orbit_eV": 1.11, "dimensions_of_bonding": 3, "is_polar": true, "nearest_neighbours_Å": {"Mg–P": 2.65, "Ra–P": 3.18}, "neighbours": {"Ra1": "5 P (1 at 3.20, 2 at 3.26 and 2 at 3.43 Å) [distorted RaP₅ square pyramid; 1 more P at 4.01 Å]", "Ra2": "5 P (1 at 3.18, 2 at 3.37 and 2 at 3.45 Å) [distorted RaP₅ square pyramid]", "Mg": "4 P (2 at 2.65, 1 at 2.80 and 1 at 2.88 Å) [MgP₄ tetrahedron, angles 106 to 118°]", "P1": "2 Mg at 2.65 Å (118° apart) and 4 Ra (1 at 3.18, 1 at 3.20 and 2 at 3.37 Å)", "P2": "2 Mg at 2.80 and 2.88 Å (133° apart) and 6 Ra (2 at 3.26, 2 at 3.43 and 2 at 3.45 Å)"}, "shortest_distances_of_other_pairs_Å": {"Ra–Mg": 3.48, "Ra–Ra": 3.84}, "lowest_mixture_of_other_formulas": [{"formula": "Ra3P2", "space_group": "I-42d", "share_of_atoms": 0.5, "formation_energy_eV_per_atom": -1.078, "structure_is_by_analogy": true}, {"formula": "RaMg2P2", "space_group": "I4/mmm", "share_of_atoms": 0.5, "formation_energy_eV_per_atom": -1.077, "structure_is_by_analogy": true}], "energy_above_that_mixture_meV_per_atom": 17}, "notes_on_the_results": {"notes": ["Through its 5 P, Ra1 shares edges with 6 Ra and 4 Mg, and corners with 11 Ra (Ra–P–Ra 101 to 152°) and 2 Mg. Through its 5 P, Ra2 shares edges with 4 Ra and 3 Mg, and corners with 11 Ra (Ra–P–Ra 99 to 152°) and 4 Mg. Through its 4 P, Mg shares edges with 7 Ra, and corners with 6 Ra and 4 Mg (Mg–P–Mg 118 to 133°).", "The relaxed crystal is itself among the listed phases, one built by analogy with a form of Ba₂MgP₂.", "No moments survive from a start with parallel spins.", "The band gap is direct, at Γ."]}, "run_times": {"relaxation_and_ground_state": ["The learned potential PET-MAD, first guess at the structure, which DFT may not use (10 atoms): 12 s on 4 vCPUs (Intel Xeon).", "r²SCAN+rVV10 single point, 3 runs (10 atoms): from 44 s (24 k-points) to 1.8 min (36 k-points, spin-polarised) on 4 vCPUs (Intel Xeon), summing to 3.6 min.", "r²SCAN+rVV10 relaxation (10 atoms, 60 k-points, 6 steps): 89 s on 16 vCPUs (Intel Xeon).", "r²SCAN+rVV10 single point with band energies (10 atoms, 45 k-points, bands at 47 k-points): 25 s on 16 vCPUs (Intel Xeon).", "r²SCAN+rVV10 single point with band energies (10 atoms, 45 k-points, bands at 4 k-points): 58 s on 4 vCPUs (Intel Xeon).", "r²SCAN+rVV10+SOC single point with band energies (10 atoms, 24 k-points, bands at 8 k-points): 68 s on 16 vCPUs (Intel Xeon).", "Together these used 68 vCPU-minutes."]}}